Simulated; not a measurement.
{"formula": "NiWO4", "space_group": "P2/c", "property": "relaxed structure and ground state", "method": {"name": "LAK", "program": "VASP 6.6.1", "in_general": "The crystal is relaxed with density functional theory in VASP, a plane-wave PAW code, using LAK, a meta-GGA functional, with spin. DFT starts from a learned potential's guess (PET-MAD or PET-OMat) where that lies near the starting structure, and from the starting structure too where the guess goes far. A few collinear magnetic orders are tried wherever a moment survives, and the relaxation keeps the starting symmetry unless such an order lowers it. All this is at 0 K, for perfectly ordered crystals, without zero-point energy, spin–orbit coupling, a Hubbard U or long-range dispersion forces. VASP gives the energies, forces and stresses, and our own optimiser moves the atoms and the cell, with the stress corrected for the finite cutoff."}, "values": {"volume_Å3_per_atom": 10.92, "density_g_per_cm3": 7.77, "formation_energy_eV_per_atom": -2.156, "band_gap_eV": 2.6, "least_direct_gap_eV": 2.7, "magnetic_order": "antiferromagnetic", "net_spin_moment_μB_per_formula_unit": 0.0, "largest_atomic_spin_moment_μB": 1.69}, "structure": {"cell": {"a": 4.629, "b": 5.726, "c": 4.945, "beta": 89.93}, "sites": [["Ni", "2e", 0, 0.1606, 0.25], ["W", "2f", 0.5, 0.6818, 0.25], ["O", "4g", 0.2424, 0.1227, 0.597], ["O", "4g", 0.2813, 0.3918, 0.0661]], "relaxed_in": "LAK", "starting_structure": "a measured one from the Crystallography Open Database", "before_relaxation": {"space_group": "P2/c", "cell": {"a": 4.599, "b": 5.661, "c": 4.907, "beta": 90.03}, "sites": [["Ni", "2e", 0, 0.1616, 0.25], ["W", "2f", 0.5, 0.6786, 0.25], ["O", "4g", 0.2356, 0.1228, 0.6047], ["O", "4g", 0.2759, 0.3895, 0.0796]]}}, "measured": ["Measured at an unlisted temperature: a = 4.599 Å, b = 5.661 Å, c = 4.907 Å and β = 90.03° (Weitzel, Zeitschrift für Kristallographie 144, 238, 1976; COD 8103678). The relaxed volume is 2.6% larger. In the measured cell, the relaxed fractional coordinates put every atom within 0.08 Å of its measured place."], "notes_on_the_results": {"notes": ["Relaxed NiWO₄: space group P2/c, 12 atoms in the primitive cell, 10.92 Å³ per atom, 7.77 g/cm³", "Neighbours: Ni has 6 O (2 at 2.06, 2 at 2.07 and 2 at 2.11 Å) [NiO₆ octahedron, angles 80 to 100°]. W has 6 O (2 at 1.80, 2 at 1.91 and 2 at 2.15 Å) [WO₆ octahedron, uneven bonds, angles 74 to 103°]. O1 has 1 W at 1.80 Å and 2 Ni at 2.06 and 2.11 Å. O2 has 2 W at 1.91 and 2.15 Å and 1 Ni at 2.07 Å. The shortest Ni–Ni distance is 3.08 Å, W–W 3.23 Å and Ni–W 3.50 Å.", "Formation energy: −2.156 eV per atom, from ferromagnetic fcc Ni (space group Fm-3m), bcc W (space group Im-3m) and O₂ molecules.", "Magnetism: antiferromagnetic, with no net moment. Spins are parallel out to 4.61 Å, and opposed in all of the Ni–Ni pairs at 4.63 Å and in none at 4.95 Å. The spins form alternating (100) layers, 4.6 Å apart. The moments within atomic spheres, whose radii are about 0.4 of each atom's shortest bond and so grow with it, are Ni ±1.69, O1 ±0.05 μB.", "This is the lowest state found from 13 collinear starts (one more did not converge). On the structure relaxed from parallel spins, rougher runs with fewer k-points give the states these energies in meV per Ni, by the share of Ni–Ni pairs that are opposed: this order (none at 3.05 Å, all at 4.59 Å and none at 4.62 Å), −17.3; none at 3.05 Å, all at 4.59 Å and all at 4.62 Å, −8.8; none at 3.05 Å, none at 4.59 Å and all at 4.62 Å, −6.8; all at 3.05 Å, none at 4.59 Å and all at 4.62 Å, −3.3; parallel (0.6 μB on Ni), 0. With each relaxed and with the full k-points, this state lies 1198 meV per Ni below parallel spins. The list leaves out further states, from −2.7 up.", "This order ends lower than in the list, after a relaxation that strains the crystal by up to 1.2%.", "Band gap (LAK): 2.60 eV, indirect. The least direct gap is 2.70 eV. That is in the zone of the magnetic cell, which is twice as large as the crystal's primitive cell and folds its bands."]}, "run_times": {"this_calculation": ["VASP, LAK single point, 8 runs (12 atoms, light settings): from 4.5 min (108 k-points) to 56 min (108 k-points, spin-polarised) on 4 vCPUs (AMD EPYC), summing to 4.8 h.", "VASP, LAK single point, 11 runs (spin-polarised): from 5.7 min to 82 min (both of those: 24 atoms, 60 k-points, light settings) on 16 vCPUs, summing to 5.1 h.", "The learned potential PET-OMat, finite-difference Hessian to precondition DFT's relaxation, 3 runs: from 8 s (24 atoms) to 13 s (12 atoms) on 4 vCPUs (Intel Xeon), summing to 31 s.", "VASP, LAK relaxation, 2 runs (12 atoms, spin-polarised, 5 steps): 18 min (36 k-points) and 24 min (144 k-points) on 16 vCPUs (AMD EPYC).", "VASP, LAK relaxation (24 atoms, 180 k-points, spin-polarised, 5 steps): 44 min on 32 vCPUs (Intel Xeon).", "VASP, LAK single point, with its SCF unconverged, 2 runs (12 atoms, 36 k-points, spin-polarised, light settings): 18 to 22 min each on 4 vCPUs (AMD EPYC).", "VASP, check of an input that wasn't run, unfinished: 2 s on 4 vCPUs (AMD EPYC).", "VASP, LAK single point with band energies (24 atoms, 180 k-points, bands at 140 k-points, spin-polarised): 63 min on 32 vCPUs (Intel Xeon).", "Together these used 171 vCPU-hours."]}}